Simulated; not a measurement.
{"formula": "Fe2Rh5Zn", "space_group": "I4/mmm", "property": "orbital make-up of the electronic states", "method": {"name": "r²SCAN, with Löwdin's projections of the states", "program": "our DFT code", "known_error": "In our tests on 61 crystals, our DFT code and VASP agreed within 0.05 eV on a centre and 1 point on a share nine times in ten, but another choice of orbitals often changes a share by 10 to 60% of itself, and typically moves a centre by 0.1 eV, or by 0.3 for an early metal's d and 0.7 for a metal's p."}, "notes": ["Our DFT code projects the states on free atoms' orbitals, made orthogonal by Löwdin's method, and our own script averages over energy, so counts and shares are approximate.", "A shell's centre is the mean energy of the middle 80% of its filled states, over all its element's atoms, and its marks are the means around their 10% and 90% points. Its count includes its share of the bonds, so a formally empty shell has one too.", "In our tests against measurement (in arXiv:1505.05245 and arXiv:2007.11150), r²SCAN put the d states of Zn and Cd 1.6 to 3.2 eV too high.", "Energies are from the Fermi level, and states are counted down to −12 eV, or −17 for Zn 3d. A shell may have gaps between its marks, so its centre is a mean and needn't be a level. Weight in a distant band can pull a mark far out, and the centre too.", "Densities of states are of both spins, and are converged to about 5%, except beside narrow peaks and in dips. Those at the Fermi level are averaged over about 0.1 eV, so beside a steep edge they take in its tail.", "The rest of the states lies in shells that aren't named, such as most elements' outer s, or in no orbital, as between the atoms. Most metals' empty p shells aren't projected on, so their neighbours' counts and shares take in part of that weight.", "The remaining notes are on the crystal's structure and ground state.", "r²SCAN puts the magnetic metals Cr, Fe and Co too low in energy beside many of their compounds, so one that has been made can seem unstable, most of all where that element is among its competing phases.", "r²SCAN can give a metal moments that are too large, or that the real one lacks, and can choose the wrong order."], "caution": "The crystal's structure or ground state is in some doubt; see the notes after the results.", "values": {"filled_shells": {"Fe 3d": {"electrons_per_atom": 6.4, "centre_eV": -3.79, "lower_mark_eV": -5.5, "upper_mark_eV": -1.3}, "Rh 4d": {"electrons_per_atom": 8.4, "centre_eV": -2.73, "lower_mark_eV": -5.1, "upper_mark_eV": -0.7}, "Zn 3d": {"electrons_per_atom": 10.0, "centre_eV": -7.09, "lower_mark_eV": -7.2, "upper_mark_eV": -6.3}}, "states_at_the_fermi_level_per_eV_per_atom": 0.69, "mean_states_per_eV_per_atom_in_ranges_from_the_fermi_level": {"−1.5 to 0 eV": 1.17, "−0.3 to 0 eV": 0.69, "0 to 0.3 eV": 0.81, "0 to 1.5 eV": 0.93}, "shares_at_the_fermi_level_percent": {"Rh 4d": 66, "Fe 3d": 17, "the rest": 16}, "states_at_the_fermi_level_per_eV_per_atom_of_its_element": {"Fe 3d": 0.47, "Rh 4d": 0.73, "Zn 3d": 0.021}}, "structure": {"cell": {"a": 3.868, "c": 14.366}, "sites": [["Fe", "4e", 0, 0, 0.2515], ["Rh", "2a", 0, 0, 0], ["Rh", "8g", 0, 0.5, 0.1315], ["Zn", "2b", 0, 0, 0.5]], "relaxed_in": "r²SCAN", "starting_structure": "a calculated one from the Alexandria database"}, "ground_state": {"method": "r²SCAN", "program": "our DFT code", "energy_above_hull_meV_per_atom": 124, "magnetic_order": "antiferromagnetic"}, "notes_on_the_results": {"notes": ["Within 1.5 eV of the Fermi level the density of states, per eV and atom and averaged over about 0.1 eV, is highest (1.45) at −0.60 eV. Within 1.5 eV of the Fermi level it is lowest (0.61) at +1.40 eV.", "The remaining notes are on the crystal's structure and ground state.", "In its magnetic order, a distortion strains the crystal by up to 0.3% and shifts atoms by up to 0.02 Å, which is averaged out in the structure that is given."]}, "run_times": {"this_property": ["Our DFT code, r²SCAN single point with density of states (16 atoms, 500 k-points, 2,916-point k-mesh for the density of states, spin-polarised): 3.2 min on 16 vCPUs (Intel Xeon)."]}}